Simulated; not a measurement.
{"step": "CHCCH* → CHC* + CH*", "face": "TiN(100)", "about": "Part of a network of reactions for the thermal atomic layer deposition of TiN on itself. The slab was cut from the crystal at rev-vdW-DF2's lattice (a = 4.230 Å), and is 6.4 Å thick, with its lowest 50% of atoms held and N and Ti outermost. In rev-vdW-DF2 it had the lowest surface energy of 6 endings with the film's own formula, of 6 low-index faces that aren't polar, each in its smallest cell. In rev-vdW-DF2's tests of this slab with Cl, CO and an adatom, a finer k-mesh than the energies' moved an energy of adsorption by up to 0.03 eV (1.4%), a wider cell (where the site was the same) by 0.010 eV (0.5%), and more held layers by 0.12 eV (6.2%), where the percentages are of those energies' mean size. Its low work function can bring the program's warning of density in the vacuum, but 7.5 Å more vacuum moved the energies of NH₃, NH₂ and Br by under 0.001 eV (0.1% of their binding). Vibrations are taken on a rigid slab, so by the reduced mass the stretch of a bond to one of its N, other than H's, can be a quarter or more too low.", "method": "Plane-wave PAW DFT in our DFT code. rev-vdW-DF2 made the structures and vibrations, from starts that learned potentials proposed, and r²SCAN+rVV10, optB88-vdW and RPBE are single points on those structures. optB88-vdW is close kin to rev-vdW-DF2, so their agreement shows little, and RPBE has no dispersion, so it binds large fragments too weakly. A star marks what is adsorbed. Each fragment is alone in its cell on a clean face, where a film that grows is crowded and rough. Energies are electronic, with no zero-point energy unless they say so. The slab is Ti48N48, with its lowest 48 atoms held, in a cell of 1.07 nm² by 25 Å, with a dipole correction. Its k-mesh is 2×2 shifted for structures and 3×3 for energies, which are extrapolated from a Gaussian smearing of 0.2 eV. Each energy had a search for lower electronic states. rev-vdW-DF2's also tested for a magnet, and the other methods have spin only where it found one. Wavenumbers are with the slab held still, so by the reduced mass the stretch of a bond to one of its atoms is too low, by up to about half where that atom is much the lighter. Reactants and products are each at their lowest found, and apart, from runs that aren't among those timed here. Atoms count as bonded within 1.22 times the sum of their covalent radii plus 0.1 Å, and hollows of different stacking aren't told apart.", "search": "The learned potential PET-MAD began 18 scans and 40 guesses with the bonds half made, and refined the lowest, which it also tried at 24 other places. Another learned potential climbed from 32 copies of the lowest tops. DFT tried 2 of the lowest paths, and a lower one may exist. Moves between sites and conformers are taken to be faster than the step. One calculator jumped between all these structures, which is the likely cause of any warning on its trajectory's energy.", "known_errors": ["Against 15 barriers of small molecules on Ru, Rh, Ir and NiAl, derived from measurements (three are those of functionals that match molecular beams, one of them RPBE), the mean absolute error was 0.41 eV (46% of the mean size) in rev-vdW-DF2, 0.50 (55%) in r²SCAN+rVV10, 0.35 (39%) in optB88-vdW and 0.16 (18%) in RPBE. On average rev-vdW-DF2 put the 7 from the gas 0.56 eV (77%) too low, the 5 splittings on the surface 0.29 eV (31%) too low and the 3 recombinations 0.28 eV (22%) too high. In rev-vdW-DF2, 29 differences between them of over 0.2 eV (0.87 on average) were 58% off, and 86% had the right sign. So rev-vdW-DF2 missed our pass mark (0.2 eV and 25%, with differences under 50% off and 85% right in sign). RPBE met it. Trends between faces are barely tested. No measured case had a halogen, a precursor or a large ligand, or was on Mo or a silicide.", "A random 162 steps were searched again on PET-MAD alone, about three times as hard and from another seed. In rev-vdW-DF2 its top was over 0.1 eV lower (about 14% of a typical barrier) in 24, and that much higher in 11. Only 10 of the lower ones were converged saddles that lead to the products, and those were at most 0.5 eV lower.", "As a test of the program alone, VASP made r²SCAN+rVV10 single points on the same structures for 1099 steps of smaller fragments without spin. Its barriers differed from our DFT code's by a mean 0.004 eV (0.6% of their mean size), and by at most 0.03."], "outcome": "The top is a saddle that was converged on DFT's forces, with a negative curvature along its mode. DFT relaxations from its two sides gave the structures before and after it. Those could stop at 0.05 eV/Å, so either may be a shelf and no true minimum.", "top_above_the_reactants_eV": {"rev-vdW-DF2": 2.04, "r²SCAN+rVV10": 2.3, "optB88-vdW": 2.13, "RPBE": 2.11, "range": "0.26 eV, 12% of their mean size (0.26 eV without RPBE)"}, "reaction_energy_eV": {"rev-vdW-DF2": 1.27, "r²SCAN+rVV10": 1.33, "optB88-vdW": 1.3, "RPBE": 1.24, "range": "0.09 eV, 7% of their mean size (0.06 eV without RPBE)", "signs": "agree"}, "rates": {"about": "By transition-state theory, at kT/h over the highest in free energy of the top and the two sides, with no tunnelling, diffusion or count of equivalent paths. Where two fragments meet, a constant is per site, and is to be multiplied by both coverages. The adsorbate's atoms vibrate harmonically on a rigid slab, with imaginary modes and those under 50 cm⁻¹ raised to that, which understates the entropy of what is loosely bound.", "°C": [200, 300, 400], "forward": {"rev-vdW-DF2_zero_point_change_to_the_top_eV": -0.02, "rev-vdW-DF2_prefactor_over_the_top_at_300_°C_per_s": "1.2e+13", "log10_rate_constant_per_s": {"rev-vdW-DF2": [-8.4, -4.6, -1.9], "r²SCAN+rVV10": [-11.2, -6.9, -3.9], "optB88-vdW": [-9.4, -5.5, -2.7], "RPBE": [-9.2, -5.3, -2.5], "range": [2.8, 2.3, 2.0], "range_without_RPBE": [2.8, 2.3, 2.0]}}, "backward": {"rev-vdW-DF2_zero_point_change_to_the_top_eV": 0.01, "rev-vdW-DF2_prefactor_over_the_top_at_300_°C_per_s": "2.0e+12", "log10_rate_constant_per_s": {"rev-vdW-DF2": [4.0, 5.4, 6.5], "r²SCAN+rVV10": [1.9, 3.7, 5.0], "optB88-vdW": [3.3, 4.9, 6.0], "RPBE": [2.9, 4.5, 5.7], "range": [2.1, 1.7, 1.5], "range_without_RPBE": [2.1, 1.7, 1.5]}}}, "in_rev-vdW-DF2": {"apart": {"CHCCH*": "C to 1 Ti (×2)", "CH*": "C to 1 N and 2 Ti", "CHC*": "C to 1 Ti"}, "along_the_path": {"before": {"eV_against_the_top_on_the_structures_mesh": -1.32, "parting_C1–C3_Å": 1.42, "bonded": "C to 1 N and 1 Ti; C to 1 Ti (×2)"}, "top": {"eV_against_the_top_on_the_structures_mesh": 0.0, "parting_C1–C3_Å": 1.99, "bonded": "C to 1 N and 2 Ti; C to 1 Ti"}, "after": {"eV_against_the_top_on_the_structures_mesh": -0.62, "parting_C1–C3_Å": 3.2, "bonded": "C to 1 N and 2 Ti; C to 1 Ti"}}, "at_the_top": {"bonds_to_the_slab_Å": {"C1–N(s)": [1.4], "C1–Ti(s)": [2.13, 2.47], "C3–Ti(s)": [2.17]}, "own_bonds_Å": {"C1–H2": 1.1, "C3–C4": 1.23, "C4–H5": 1.07}, "bader_charge_e": -0.43, "bader_charges_e": {"C1": 0.04, "H2": 0.04, "C3": -0.25, "C4": -0.38, "H5": 0.12}, "work_function_eV": {"clean": 3.17, "with_it": 3.44}, "d_band_centre_of_the_bonded_atoms_when_clean_eV": 0.79, "largest_move_of_a_slab_atom_Å": 0.15, "wavenumbers_cm-1": "333i 67 131 263 287 334 425 559 603 757 854 1094 1886 2959 3347", "structure_Å": "C1 0.00 0.00 1.29; H2 0.59 -0.36 2.15; C3 -1.66 -0.70 2.13; C4 -1.93 -0.69 3.33; H5 -2.17 -0.68 4.38; Ti(s) -0.18 1.64 -0.05; Ti(s) -1.87 -0.94 -0.01; N(s) 0.29 -0.57 0.05"}}, "run_times": ["a search for a fragment's poses with the learned potential PET-MAD (101 atoms): 347 s on 16 vCPUs (AMD EPYC).", "a search for a step's saddles with the learned potential PET-MAD (101 atoms): 1,228 s on 16 vCPUs (Intel Xeon).", "rev-vdW-DF2 search for a saddle and its ends in our DFT code, with the learned potential PET-MAD choosing the steps (101 atoms): 1,097 s on 16 vCPUs (Intel Xeon).", "rev-vdW-DF2 relaxation of a slab in our DFT code (96 atoms): 72 s on 16 vCPUs (Intel Xeon).", "rev-vdW-DF2 single point on a slab in our DFT code, with a search for lower electronic states, 3 runs (96 to 101 atoms): 53 to 424 s each on 16 vCPUs (AMD EPYC, Intel Xeon).", "r²SCAN+rVV10 single point on a slab in our DFT code, with a search for lower electronic states, 2 runs (96 to 101 atoms): 134 to 141 s each on 16 vCPUs (AMD EPYC).", "optB88-vdW single point on a slab in our DFT code, with a search for lower electronic states, 2 runs (96 to 101 atoms): 53 to 168 s each on 16 vCPUs (AMD EPYC, Intel Xeon).", "RPBE single point on a slab in our DFT code, with a search for lower electronic states, 2 runs (96 to 101 atoms): 53 to 125 s each on 16 vCPUs (Intel Xeon).", "searches for saddles and their ends with a learned potential, and not DFT (101 atoms): 20 s on one shared H100.", "rev-vdW-DF2 force constants of an adsorbate by finite differences in our DFT code (101 atoms): 839 s on 16 vCPUs (AMD EPYC)."]}